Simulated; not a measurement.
{"formula": "CaCoPoO5", "space_group": "C2/c", "property": "refractive index and optical absorption", "method": {"name": "r²SCAN+U by independent particles, moved to HSE06's gap, without excitons, local fields, phonons or spin–orbit coupling", "program": "dft", "known_error": "We have no test on magnets, and in our tests on 54 other crystals with direct gaps over 1.2 eV, it missed the refractive index measured below the gap by 3% on average."}, "notes": ["HSE06 can hold up moments and open a false gap in a compound that is really a metal, as many with one d electron or a mixed valence are.", "The onsets share the error of HSE06's gap. In our tests on 44 magnetic insulators of 3d metals, HSE06 missed the measured gap, mostly an edge of absorption, by 0.7 eV on average, and was usually too wide.", "The remaining notes are on the crystal's structure and ground state.", "Nearly all the compounds of Po from which the hull is built are copies of like elements' compounds, so a missing competing phase is likelier than usual.", "Without spin–orbit coupling, the gap in r²SCAN+U of a compound of Pb, Bi or Po can be far wider than the real one, as it is in PbTe and Bi₂Te₃.", "r²SCAN+U can choose the wrong magnetic order, or give one to a crystal that really has none."], "caution": "Some of these results are doubtful; see the notes after them.", "values": {"refractive_index_at_long_wavelengths": 2.37, "electronic_permittivity": 5.63, "refractive_index_at_589_nm": 2.59, "refractive_index_at_589_nm_by_polarisation": {"at 8° from c": 2.33, "along b": 2.36, "nearly perpendicular to the bc plane": 3.04}, "birefringence_at_long_wavelengths": 0.242, "birefringence_at_589_nm": 0.713, "abbe_number": null, "onset_of_direct_absorption_at_1_per_μm_eV": 1.34, "onset_above_band_gap_eV": 0.47, "onset_of_direct_absorption_at_10_per_μm_eV": 1.95, "direct_absorption_at_589_nm_per_μm": 18, "efficiency_of_an_ideal_solar_cell_0.5_μm_thick_by_direct_absorption_percent": 22.2}, "structure": {"cell": {"a": 6.837, "b": 9.443, "c": 7.652, "beta": 114.64}, "sites": [["Ca", "4e", 0, 0.3377, 0.25], ["Co", "4e", 0, 0.688, 0.25], ["Po", "4a", 0, 0, 0], ["O", "4e", 0, 0.0876, 0.25], ["O", "8f", 0.1146, 0.1973, 0.6075], ["O", "8f", 0.1856, 0.4511, 0.9243]], "relaxed_in": "r²SCAN+U (U = 2.3 eV on Co)", "starting_structure": "a guess, made by putting other elements into another crystal's structure, with its cell estimated from like compounds, by learned potentials and a fit to DFT's volumes"}, "ground_state": {"method": "r²SCAN+U", "program": "dft", "energy_above_hull_meV_per_atom": 106, "magnetic_order": "antiferromagnetic"}, "notes_on_the_results": {"notes": ["Every transition is moved up by 0.62 eV, which makes the least direct gap 0.92 eV, as in HSE06. The band gap in HSE06 is 0.87 eV, and without phonons nothing is absorbed between the two.", "The transition across r²SCAN+U's least direct gap is forbidden or nearly so: its Kane energy 2|p|²/m is under 0.01 eV. No transition at that point up to 3.0 eV higher has a mean Kane energy of 1 eV.", "Direct absorption that is under 1 per μm, but can still matter in a thick piece, begins at the least direct gap of 0.92 eV.", "Some polarisation reaches 1 per μm at 1.03 eV, and at 1.51 eV all of them do, a spread of 0.48 eV. The first polarisation lies along b and the last at 7° from a, 90° apart.", "Up to 8 eV, the mean ε₂, smoothed by 0.1 eV, has a peak of 4.3 at 2.4 eV.", "Light of 589 nm lies above the direct gap, so the index there is the real part of a complex one, which we haven't tested and which can change fast with the wavelength. The mean index doesn't rise from 656 nm to 486, where it is 2.71 and 2.10, so it has no Abbe number.", "Sunlight (AM1.5G) offers 52.1 mA/cm² above the band gap of 0.87 eV, of which a film 500 nm thick on a mirror, with no reflection at its front, absorbs 42.0 by direct transitions. With only the radiative loss of a perfect absorber with that gap, a film's efficiency would be 22.2%. That is as uncertain as the absorption near the edge.", "The shift exceeds the gap that it corrects, so the strength of the absorption near the edge is uncertain. Where that absorption is strong, the index is uncertain too, even at long wavelengths. In a magnet one shift for all transitions is crude, and those within an ion's own shell, which colour many such crystals, are missing. If p, d or f levels of Po form a band edge, spin–orbit coupling mixes them, which can brighten a weak or forbidden transition, though not one that parity forbids, and can shrink the spread between polarisations.", "The remaining notes are on the crystal's structure and ground state.", "The ground state's band edges weren't searched for again with spin–orbit coupling, so its gap with that may be too wide."]}, "run_times": {"this_property": ["HSE06 single point with band energies, 3 runs (32 atoms, 3×3×3 k-mesh, spin-polarised): from 1.8 min (bands at 10 k-points) to 2.4 min (bands at 7 k-points) on 32 vCPUs (Intel Xeon), summing to 6.1 min.", "PBEsol+U single point, 2 runs (32 atoms, 8 k-points, spin-polarised): 29 to 44 s each on 4 vCPUs (Intel Xeon).", "PBEsol+U search for the lowest filling of the orbitals (32 atoms, 8 k-points, spin-polarised, light settings): 2.4 min on 4 vCPUs (Intel Xeon).", "r²SCAN+U single point with independent-particle optics, 2 runs (32 atoms, 90 k-points, spin-polarised): 78 s (1 k-point for the optics, 77 empty bands) and 66 min (136 empty bands, k·p interpolation between the k-points) on 16 vCPUs (Intel Xeon).", "Together these used 22 vCPU-hours."]}}